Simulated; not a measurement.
{"formula": "FeSnF6", "space_group": "P-1", "property": "band gap", "method": {"name": "HSE06, without phonons or spin–orbit coupling, but for the values that name the coupling", "program": "dft", "known_error": "In our tests on 44 magnetic insulators of 3d metals, HSE06 missed the measured gap, mostly an edge of absorption, by 0.7 eV on average, and was usually too wide."}, "notes": ["Whether the gap is direct is judged in the zone of the magnetic cell, which is 4 times as large as the crystal's primitive cell and folds its bands.", "Excitations within a partly filled d shell can absorb light far below this gap.", "That is with the moments along c, and is only an estimate, since a magnet's band edges may be other states in the two methods.", "The remaining notes are on the crystal's structure and ground state.", "r²SCAN+U can choose the wrong magnetic order, or give one to a crystal that really has none.", "With a U, an order of the d orbitals can distort a crystal far more than it really does."], "values": {"band_gap_eV": 2.51, "gap_type": "direct", "least_direct_gap_eV": 2.51, "band_gap_with_spin_orbit_eV": 2.51, "sizes_of_the_largest_moments_within_atomic_spheres_μB": {"Fe": 3.5}}, "structure": {"cell": {"a": 5.111, "b": 5.171, "c": 5.579, "alpha": 63.43, "beta": 63.11, "gamma": 60.93}, "sites": [["Fe", "1a", 0, 0, 0], ["Sn", "1h", 0.5, 0.5, 0.5], ["F", "2i", 0.1247, 0.3868, 0.7454], ["F", "2i", 0.2512, 0.8671, 0.2604], ["F", "2i", 0.3928, 0.7468, 0.7381]], "relaxed_in": "r²SCAN+U (U = 2.5 eV on Fe)", "starting_structure": "a calculated one from the Materials Project"}, "ground_state": {"method": "r²SCAN+U", "program": "dft", "energy_above_hull_meV_per_atom": 0, "band_gap_eV": 1.89, "band_gap_with_spin_orbit_eV": 1.89, "magnetic_order": "antiferromagnetic"}, "notes_on_the_results": {"notes": ["Spin–orbit coupling doesn't change the gap in r²SCAN+U on this structure, and so is taken not to change HSE06's.", "The remaining notes are on the crystal's structure and ground state.", "The crystal's relaxation began in space group R-3 with 8 atoms in the primitive cell, and didn't keep that symmetry."]}, "run_times": {"this_property": ["HSE06 single point (32 atoms, 3×3×3 k-mesh, spin-polarised): 14 min on 32 vCPUs (Intel Xeon)."]}}